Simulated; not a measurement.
{"formula": "Na2Sc2TiS6", "space_group": "C2/m", "property": "electric field gradients and quadrupole couplings", "method": {"name": "r²SCAN", "program": "dft", "known_error": "In our tests on 74 crystals, 83 quadrupole couplings of various elements lay typically 10% from the measured ones, and within 25% four times in five, though small ones can be far off."}, "notes": ["The gradients are for atoms at rest. Vzz is the tensor's principal value of largest size. A coupling is the size of eQVzz/h, for the isotope's tabulated quadrupole moment Q (Stone, IAEA, INDC(NDS)-0833, 2021). A site's number counts its element's sites in the structure's order.", "The remaining notes are on the crystal's structure and ground state.", "The gap in r²SCAN is typically 20 to 30% too narrow, by our tests."], "values": {"sites": {"Na": {"Vzz_1e21_V_per_m2": -0.38, "asymmetry": 0.07, "Vzz_axis": "at 36° to its shortest bond (to S)", "isotope": "23Na", "quadrupole_coupling_size_MHz": 0.948, "highest_NQR_line_MHz": 0.474}, "Sc": {"Vzz_1e21_V_per_m2": 0.42, "asymmetry": 0.18, "isotope": "45Sc", "quadrupole_coupling_size_MHz": 2.24, "highest_NQR_line_MHz": 0.479}, "Ti": {"Vzz_1e21_V_per_m2": -0.88, "asymmetry": 0.55, "isotope": "49Ti", "quadrupole_coupling_size_MHz": 5.24, "highest_NQR_line_MHz": 1.09}, "S1": {"Vzz_1e21_V_per_m2": 1.75, "asymmetry": 0.16, "isotope": "33S", "quadrupole_coupling_size_MHz": 2.94, "highest_NQR_line_MHz": 1.48}, "S2": {"Vzz_1e21_V_per_m2": 2.37, "asymmetry": 0.32, "isotope": "33S", "quadrupole_coupling_size_MHz": 3.98, "highest_NQR_line_MHz": 2.02}}}, "structure": {"cell": {"a": 6.355, "b": 10.924, "c": 7.009, "beta": 107.79}, "sites": [["Na", "4g", 0, 0.1697, 0], ["Sc", "4h", 0, 0.3331, 0.5], ["Ti", "2c", 0, 0, 0.5], ["S", "4i", 0.2467, 0, 0.2905], ["S", "8j", 0.2311, 0.1598, 0.711]], "relaxed_in": "r²SCAN", "starting_structure": "a calculated one from the Alexandria database"}, "ground_state": {"method": "r²SCAN", "program": "dft", "energy_above_hull_meV_per_atom": 18, "magnetic_order": "none"}, "run_times": {"this_property": ["r²SCAN single point with electric field gradients (11 atoms, 180 k-points): 20 s on 4 vCPUs (Intel Xeon)."]}}